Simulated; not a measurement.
{"material": "amorphous SiO₂/largely crystalline HfO₂ with an oxide layer of 50% Sc and 50% V", "family": "dipole layers between amorphous silica and largely crystalline hafnia", "design": {"dopant": "Sc", "codopant": "V", "share": 50}, "added_cations_1e14_per_cm2": {"Sc": 3.63, "V": 3.63}, "method": "Learned potentials made this structure. NEP89 quenched the two films, and PET-MAD relaxed them, and then, with every mass set to 25 u, melted the middle of the stack at 5000 K, held it at 3200 K for 4.5 ps, cooled it to 1400 K in 9 ps and then to 100 K, and relaxed it. r²SCAN at 500 eV (PAW, Γ point, dipole correction) then relaxed it for up to 12 steps, towards 0.12 eV/Å. Atoms tagged 0 stayed where the potentials put them, and those tagged 2 moved as one body. The undoped stacks' and crystalline oxides' values were calculated beforehand in the DFT code, with the same PAW files. A threshold shift is the vacuum step of a blank, which is the same stack with a layer of HfO₂, less this stack's.", "check_against_measurements": "This method missed its check: for six elements, differences between mean shifts were 0.32 V off, where 0.25 was allowed and predicting no change gives 0.44. That supports a large change's direction, and not its size. The other quantities are unchecked. Measured with Sc alone, in other stacks: −0.05 V for a whole film of its oxide, with fixed charge taken out (Adachi et al., ECS Transactions 11(4), 157, 2007). No measured shift was compared for V.", "limits": "There is no silicon channel, gate metal or fixed charge, and the layer was put at the interface by hand. The potentials have no explicit long-range electrostatics. PET-MAD's energies favour large dipoles more than r²SCAN's do, so it probably exaggerates differences between layers. The slab's free faces can set its gap. The melt's height is fixed by an assumed volume for each oxide, which the added thickness mostly repeats.", "note": "This is one small glass. Its step scatters from glass to glass by 0.6 to 1.2 V, depending on the layer, so only the mean of many is a prediction. A state's shares are as the DFT code divides it among the atoms, and another division would give other shares.", "zero_of_the_shifts": "The blank only adds HfO₂ to HfO₂, which should shift nothing, yet its vacuum step lies 0.26 ± 0.05 V from that of the stack with no layer, for an unknown cause. So the zero of these shifts is unsure by about that much, and those from the blank were mostly more negative than the measured ones. This layer's mean shift is negative from the blank and positive from the stack with no layer, so the calculation doesn't show which way it moves a threshold.", "threshold_shift_of_all_cells_V": {"mean": -0.174, "standard_error": 0.071, "cells": 126, "mean_from_the_stack_with_no_layer": 0.092}, "r2SCAN": {"vacuum_step_hafnia_less_silica_eV": -3.726, "slab_gap_eV": 0.22, "highest_filled_state_shares": {"O": 0.95, "Si": 0.03, "Hf": 0.0, "Sc": 0.01, "V": 0.0}, "lowest_empty_state_shares": {"O": 0.24, "Si": 0.0, "Hf": 0.02, "Sc": 0.0, "V": 0.73}, "threshold_shift_V": 2.049, "largest_force_left_eV_per_angstrom": 0.105, "dopants": {"Sc": {"effective_coordination_number": 4.26, "oxygen_bond_angstrom": 2.013, "share_of_its_oxygens_on_Si": 0.47, "share_of_its_oxygens_on_Hf": 0.29}, "V": {"effective_coordination_number": 4.24, "oxygen_bond_angstrom": 1.742, "share_of_its_oxygens_on_Si": 0.12, "share_of_its_oxygens_on_Hf": 0.47}}, "Si_O_Si_bridges": 42, "oxygens_on_one_Si": 12, "O_O_bonds": 0}, "structure_from_the_learned_potentials": {"cell_angstrom": [10.5, 10.5, 29.0], "elements": "O O O O Si O O Si Si Si O O Si O O O O Si Si O O O O O Si Si O Si O O O O O Si Si Si O Si Si Si Si O O O O O O Si O O O O O O O O O O Si Si Si O O Si O O Si O O O Si O O O Hf O O Hf O O O Hf O O Hf O Hf Hf O O O O Hf Hf Hf O O O Hf Hf O O O O O O O Hf Hf Hf Hf O O Hf Hf O O O O Hf O O Hf Hf O Hf O Hf O O O Hf O O O O O O Hf O O O O O O O O O O Sc O Sc V O O O O V Sc O O Sc V V O O O O", "tags": "010010111110011101101110100110101000000001110010011010100001000001101110212112121222212221121112211222222211111112221111121121121212121222221211111111111111111111111111", "positions_angstrom": [[6.782, 2.084, 7.26], [8.587, 5.871, 9.956], [2.41, 1.189, 8.057], [6.141, 0.869, 5.02], [2.732, 8.898, 10.475], [6.708, 7.78, 6.288], [5.689, 6.292, 11.71], [9.936, 0.717, 12.872], [9.444, 4.675, 9.264], [0.037, 8.359, 11.793], [10.289, 2.191, 12.295], [4.824, 8.987, 5.141], [7.979, 6.825, 6.707], [2.027, 3.426, 11.902], [4.989, 6.295, 9.134], [2.652, 10.476, 10.814], [10.348, 5.186, 7.942], [2.496, 1.172, 9.698], [8.343, 7.427, 9.646], [9.706, 1.882, 7.662], [1.097, 1.902, 10.012], [10.384, 9.945, 12.043], [6.847, 7.928, 10.052], [5.014, 4.557, 7.457], [3.53, 3.283, 11.305], [10.426, 5.354, 6.326], [1.465, 5.712, 5.875], [7.327, 2.042, 13.475], [2.352, 9.07, 8.919], [2.702, 5.34, 8.152], [10.47, 4.205, 10.462], [10.083, 3.88, 5.77], [8.317, 3.553, 9.134], [9.359, 0.531, 8.497], [7.016, 2.098, 5.647], [4.957, 0.007, 5.748], [5.346, 5.989, 5.198], [6.513, 0.741, 8.117], [1.21, 9.049, 7.78], [5.143, 7.518, 5.808], [9.977, 2.309, 6.116], [9.492, 8.124, 10.569], [9.524, 0.692, 16.588], [0.952, 5.383, 14.859], [9.336, 6.486, 5.831], [7.905, 10.429, 8.136], [3.706, 2.072, 10.253], [2.366, 6.455, 7.025], [0.948, 1.643, 5.781], [5.631, 0.94, 16.482], [6.227, 1.24, 9.61], [7.331, 5.355, 6.896], [1.796, 0.37, 16.444], [8.602, 1.874, 5.307], [3.876, 4.452, 10.258], [1.222, 7.476, 7.571], [6.362, 3.542, 5.247], [3.753, 7.246, 6.671], [2.174, 0.802, 6.461], [5.419, 7.192, 10.399], [5.979, 4.816, 6.177], [10.334, 9.829, 8.056], [5.356, 10.391, 7.346], [4.13, 4.898, 8.773], [1.809, 9.721, 6.433], [4.203, 8.269, 10.681], [0.672, 2.944, 11.153], [3.577, 0.885, 5.641], [9.171, 0.95, 10.037], [1.58, 8.089, 11.304], [0.444, 0.938, 15.775], [8.545, 7.534, 8.026], [7.653, 5.62, 22.153], [9.38, 1.766, 20.326], [2.402, 6.739, 22.45], [1.494, 4.096, 17.877], [3.807, 10.484, 14.679], [9.404, 1.488, 22.451], [7.658, 9.97, 18.373], [7.651, 8.146, 21.961], [0.222, 0.449, 14.274], [4.152, 4.155, 23.55], [4.143, 2.899, 21.967], [5.902, 8.112, 23.913], [2.401, 1.49, 22.451], [7.57, 7.12, 18.348], [5.904, 6.738, 22.445], [4.151, 9.404, 23.548], [2.404, 5.305, 23.98], [3.561, 2.622, 15.425], [7.266, 3.126, 12.271], [0.649, 8.146, 21.964], [7.609, 8.472, 19.847], [2.256, 0.4, 18.597], [4.018, 2.981, 19.911], [5.905, 5.304, 23.974], [0.65, 2.896, 21.969], [3.61, 9.48, 17.912], [5.999, 0.716, 18.452], [5.903, 1.488, 22.45], [9.403, 2.86, 23.922], [2.399, 8.112, 23.919], [5.902, 0.052, 23.976], [2.403, 0.054, 23.978], [4.151, 0.373, 22.158], [7.651, 2.896, 21.966], [5.877, 7.107, 20.273], [9.346, 6.089, 18.137], [7.9, 3.166, 19.905], [0.738, 3.192, 19.768], [4.06, 8.458, 19.786], [4.274, 6.992, 18.379], [3.223, 5.464, 16.514], [0.652, 9.401, 23.548], [7.653, 9.4, 23.547], [9.403, 0.051, 23.978], [2.39, 4.314, 20.192], [2.363, 9.559, 20.143], [5.696, 9.682, 19.816], [9.477, 0.357, 18.707], [9.367, 7.014, 20.198], [7.653, 0.371, 22.16], [2.597, 5.668, 18.641], [8.852, 2.738, 16.416], [9.401, 8.109, 23.916], [0.63, 8.247, 19.872], [2.458, 7.016, 20.291], [7.654, 4.154, 23.546], [5.994, 2.056, 20.151], [9.401, 5.303, 23.976], [4.519, 4.634, 18.896], [0.653, 4.152, 23.553], [0.584, 1.694, 18.46], [5.901, 2.863, 23.918], [0.548, 9.602, 18.368], [0.653, 0.369, 22.158], [0.654, 5.618, 22.16], [2.401, 2.863, 23.923], [9.404, 6.737, 22.446], [4.144, 8.148, 21.964], [7.786, 2.073, 18.16], [4.151, 5.622, 22.159], [9.372, 9.498, 20.214], [10.297, 7.518, 13.203], [6.883, 4.818, 19.481], [5.838, 1.505, 13.816], [9.562, 4.326, 19.556], [4.51, 3.45, 12.529], [4.046, 1.569, 18.489], [7.721, 2.221, 10.377], [7.818, 2.824, 14.812], [3.058, 9.16, 15.974], [0.317, 6.959, 14.875], [6.063, 5.699, 16.992], [0.332, 2.602, 15.732], [9.705, 6.967, 16.177], [4.537, 7.77, 15.594], [4.659, 1.349, 15.105], [1.95, 3.919, 15.898], [2.343, 1.759, 20.316], [8.876, 4.531, 17.04], [5.914, 4.717, 12.715], [5.88, 5.965, 18.708], [4.719, 6.144, 15.891], [1.571, 7.987, 15.35], [5.22, 5.382, 14.521], [0.778, 6.738, 18.418], [8.31, 0.806, 13.094]]}, "structure_after_r2SCAN": {"cell_angstrom": [10.5, 10.5, 29.0], "elements": "O O O O Si O O Si Si Si O O Si O O O O Si Si O O O O O Si Si O Si O O O O O Si Si Si O Si Si Si Si O O O O O O Si O O O O O O O O O O Si Si Si O O Si O O Si O O O Si O O O Hf O O Hf O O O Hf O O Hf O Hf Hf O O O O Hf Hf Hf O O O Hf Hf O O O O O O O Hf Hf Hf Hf O O Hf Hf O O O O Hf O O Hf Hf O Hf O Hf O O O Hf O O O O O O Hf O O O O O O O O O O Sc O Sc V O O O O V Sc O O Sc V V O O O O", "tags": "010010111110011101101110100110101000000001110010011010100001000001101110212112121222212221121112211222222211111112221111121121121212121222221211111111111111111111111111", "positions_angstrom": [[6.782, 2.084, 7.26], [8.507, 5.917, 9.95], [2.41, 1.189, 8.057], [6.141, 0.869, 5.02], [2.617, 8.943, 10.436], [6.708, 7.78, 6.288], [5.58, 6.404, 11.709], [10.153, 0.879, 12.874], [9.453, 4.761, 9.28], [-0.028, 8.43, 11.772], [10.467, 2.312, 12.204], [4.824, 8.987, 5.141], [7.979, 6.825, 6.707], [2.157, 3.642, 11.822], [4.807, 6.365, 9.199], [2.187, 10.484, 10.725], [10.348, 5.186, 7.942], [2.397, 1.238, 9.688], [8.259, 7.471, 9.631], [9.706, 1.882, 7.662], [1.166, 2.258, 9.865], [10.342, 9.987, 12.158], [6.751, 7.972, 9.998], [5.014, 4.557, 7.457], [3.64, 3.209, 11.313], [10.426, 5.354, 6.326], [1.465, 5.712, 5.875], [7.654, 2.376, 13.514], [2.43, 9.031, 8.853], [2.702, 5.34, 8.152], [10.491, 4.464, 10.534], [10.083, 3.88, 5.77], [8.416, 3.564, 9.174], [9.359, 0.531, 8.497], [7.016, 2.098, 5.647], [4.957, 0.007, 5.748], [5.346, 5.989, 5.198], [6.513, 0.741, 8.117], [1.21, 9.049, 7.78], [5.143, 7.518, 5.808], [9.977, 2.309, 6.116], [9.353, 8.194, 10.631], [9.867, 1.044, 16.526], [1.217, 5.693, 14.854], [9.336, 6.486, 5.831], [7.905, 10.429, 8.136], [3.674, 1.833, 10.489], [2.366, 6.455, 7.025], [0.948, 1.643, 5.781], [5.947, 1.244, 16.492], [6.258, 1.253, 9.618], [7.331, 5.355, 6.896], [2.112, 0.69, 16.393], [8.602, 1.874, 5.307], [4.201, 4.159, 10.142], [1.222, 7.476, 7.571], [6.362, 3.542, 5.247], [3.753, 7.246, 6.671], [2.174, 0.802, 6.461], [5.301, 7.307, 10.397], [5.979, 4.816, 6.177], [10.334, 9.829, 8.056], [5.356, 10.391, 7.346], [4.13, 4.898, 8.773], [1.809, 9.721, 6.433], [4.121, 8.417, 10.75], [0.776, 3.197, 11.096], [3.577, 0.885, 5.641], [9.238, 0.942, 10.047], [1.474, 8.085, 11.24], [0.78, 1.259, 15.687], [8.545, 7.534, 8.026], [8.0, 6.08, 22.095], [9.733, 2.182, 20.271], [2.748, 7.199, 22.392], [1.8, 4.479, 17.844], [4.126, 10.811, 14.671], [9.75, 1.948, 22.393], [8.013, 10.337, 18.326], [7.998, 8.606, 21.903], [0.607, 0.721, 14.199], [4.498, 4.616, 23.492], [4.49, 3.359, 21.909], [6.249, 8.572, 23.855], [2.748, 1.95, 22.393], [7.876, 7.474, 18.301], [6.25, 7.198, 22.387], [4.498, 9.865, 23.49], [2.751, 5.765, 23.922], [3.867, 2.953, 15.507], [7.474, 3.31, 12.217], [0.996, 8.606, 21.906], [7.947, 8.863, 19.783], [2.6, 0.776, 18.518], [4.368, 3.372, 19.846], [6.252, 5.764, 23.915], [0.997, 3.356, 21.911], [3.859, 9.765, 17.835], [6.383, 1.118, 18.421], [6.25, 1.948, 22.392], [9.75, 3.32, 23.863], [2.746, 8.572, 23.861], [6.249, 0.512, 23.918], [2.75, 0.514, 23.919], [4.498, 0.833, 22.1], [7.998, 3.356, 21.908], [6.22, 7.518, 20.228], [9.687, 6.459, 18.099], [8.255, 3.591, 19.836], [1.084, 3.586, 19.702], [4.391, 8.859, 19.713], [4.644, 7.362, 18.331], [3.528, 5.82, 16.481], [0.999, 9.861, 23.49], [8.0, 9.86, 23.488], [9.75, 0.511, 23.92], [2.731, 4.718, 20.148], [2.706, 9.982, 20.1], [6.031, 10.078, 19.75], [9.821, 0.746, 18.658], [9.694, 7.441, 20.138], [8.0, 0.831, 22.101], [2.937, 6.041, 18.595], [9.22, 3.097, 16.349], [9.748, 8.569, 23.858], [0.977, 8.654, 19.81], [2.814, 7.434, 20.233], [8.001, 4.614, 23.488], [6.341, 2.469, 20.12], [9.748, 5.763, 23.917], [4.847, 5.009, 18.825], [1.0, 4.613, 23.494], [0.93, 2.074, 18.396], [6.248, 3.324, 23.86], [0.878, 9.98, 18.318], [1.0, 0.83, 22.1], [1.001, 6.078, 22.101], [2.748, 3.323, 23.865], [9.751, 7.197, 22.388], [4.49, 8.608, 21.906], [8.142, 2.44, 18.117], [4.498, 6.082, 22.1], [9.715, 9.908, 20.171], [10.314, 7.607, 13.227], [7.197, 5.206, 19.438], [6.166, 1.89, 13.931], [9.914, 4.751, 19.584], [4.605, 3.446, 12.549], [4.4, 1.904, 18.478], [7.779, 2.219, 10.36], [8.166, 3.271, 14.77], [3.31, 9.445, 15.869], [0.529, 7.242, 14.831], [6.362, 6.072, 16.914], [0.686, 2.922, 15.647], [9.969, 7.287, 16.184], [4.788, 8.049, 15.435], [4.95, 1.681, 15.134], [2.27, 4.267, 15.857], [2.675, 2.179, 20.26], [9.245, 4.838, 17.093], [5.968, 4.798, 12.589], [6.227, 6.379, 18.624], [5.014, 6.437, 15.776], [1.775, 8.334, 15.194], [5.43, 5.554, 14.452], [1.12, 7.118, 18.392], [8.576, 1.067, 13.303]]}, "run_times": ["melt and quench of 2 cells with the learned potential PET-MAD, 64 runs (168 atoms): 1,994 to 5,073 s each on 4 vCPUs (AMD EPYC, Intel Xeon).", "r²SCAN relaxation, 128 runs (168 atoms): 128 to 999 s each on 16 vCPUs (AMD EPYC, Intel Xeon).", "HSE06 single point, 4 runs (168 atoms): 721 to 1,553 s each on 16 vCPUs (AMD EPYC, Intel Xeon)."]}